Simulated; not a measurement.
{"formula": "Pd5P2", "space_group": "C2/c", "property": "relaxed structure and formation energy", "method": {"name": "r²SCAN", "program": "dft", "known_error": "On compounds other than oxides and halides in our tests, it missed measured formation enthalpies by 0.06 eV per atom and volumes by 1.6% on average. Its competing phases and elements may have used any of our builds. Put on one zero, their energies agreed within 0.13 meV per atom in nine of ten, but about one magnetic run in fifty ended in another state."}, "notes": ["A learned potential took the relaxation's first steps, and DFT finished it. No distortion of lower symmetry was looked for, except any that an order of spins or orbitals brings, so the crystal may be unstable against one.", "The hull is built from a list of measured and predicted phases of these elements, in the same method. Most of those were relaxed by a learned potential and then loosely by DFT, which in a few left the potential's cell as it was.", "In our tests the cohesive energies of 22 transition metals missed by 0.4 eV per atom on average, and a compound carries its elements' errors in proportion.", "The states at the Fermi level are averaged over about 0.1 eV.", "A label such as Pd1 counts that element's sites, in the structure's order.", "The formation energy is relative to fcc Pd (ferromagnetic in r²SCAN, unlike the real metal; the moments lower that metal by about 10 meV per Pd atom) and black P (measured enthalpies usually start from red P or else from white P, which lies higher)."], "structure": {"cell": {"a": 13.217, "b": 5.67, "c": 5.654, "beta": 100.26}, "sites": [["Pd", "4e", 0, 0.0499, 0.25], ["Pd", "8f", 0.0927, 0.4052, 0.9358], ["Pd", "8f", 0.2155, 0.0976, 0.3007], ["P", "8f", 0.1177, 0.2158, 0.5867]], "relaxed_in": "r²SCAN", "before_relaxation": {"source": "a calculated one from the Alexandria database", "space_group": "C2/c", "cell": {"a": 13.301, "b": 5.671, "c": 5.713, "beta": 99.78}, "sites": [["Pd", "4e", 0, 0.0552, 0.25], ["Pd", "8f", 0.0924, 0.4044, 0.9348], ["Pd", "8f", 0.216, 0.0989, 0.2986], ["P", "8f", 0.1174, 0.2143, 0.5864]]}}, "values": {"formation_energy_eV_per_atom": -0.492, "energy_above_hull_meV_per_atom": 16, "cohesive_energy_eV_per_atom": 4.39, "band_gap_eV": 0.0, "states_at_fermi_level_per_eV_per_atom": 0.28, "unenhanced_sommerfeld_coefficient_mJ_per_K2_per_mol_of_atoms": 0.66, "density_g_per_cm3": 9.46, "volume_Å3_per_atom": 14.89, "magnetic_order": "none", "dimensions_of_bonding": 3, "is_polar": false, "nearest_neighbours_Å": {"Pd–P": 2.31}, "neighbours": {"Pd1": "4 P (2 at 2.42 and 2 at 2.46 Å) and 8 Pd at 2.82 to 3.08 Å", "Pd2": "3 P (1 at 2.31, 1 at 2.32 and 1 at 2.96 Å, the nearest two 135° apart) and 9 Pd at 2.89 to 3.08 Å", "Pd3": "3 P (1 at 2.34, 1 at 2.39 and 1 at 2.43 Å) and 9 Pd at 2.82 to 3.07 Å", "P": "8 Pd (7 at 2.31 to 2.46 and 1 at 2.96 Å)"}, "lowest_mixture_of_other_formulas": [{"formula": "Pd3P", "space_group": "Pnma", "share_of_atoms": 0.914, "formation_energy_eV_per_atom": -0.509, "structure_is_from": "the Materials Project"}, {"formula": "PdP2", "space_group": "C2/c", "share_of_atoms": 0.086, "formation_energy_eV_per_atom": -0.497, "structure_is_from": "the Materials Project"}], "energy_above_that_mixture_meV_per_atom": 16}, "measured": ["Measured on Pd5P2 (phase not stated): band gap 0 eV (a metal, no gap)."], "notes_on_the_results": {"notes": ["Through its 4 P, Pd1 shares edges with 6 Pd, and corners with 16 Pd (Pd–P–Pd 69 to 143°). Through its 3 P, Pd2 shares edges with 3 Pd, and corners with 15 Pd (Pd–P–Pd 69 to 155°). Through its 3 P, Pd3 shares edges with 2 Pd, and corners with 17 Pd (Pd–P–Pd 76 to 155°).", "Learned potentials relaxed some other structures of this formula and put them higher, and DFT didn't calculate them, so one may still be lower. Of those with another symmetry than this one, the nearest are in space groups C2/m and P6_3cm, and are estimated to lie about 85 and 85 meV per atom higher.", "The relaxed crystal is itself among the listed phases, one from Alexandria.", "No lower state came from starting with parallel spins.", "Its electrons could fill whole bands, but these overlap the next by at least 0.70 eV."]}, "run_times": {"relaxation_and_ground_state": ["The learned potential PET-MAD, first guess at the structure, which DFT may not use (14 atoms): 16 s on 4 vCPUs (AMD EPYC).", "r²SCAN single point, 3 runs (14 atoms): from 11 s (160 k-points, light settings) to 27 s (160 k-points, spin-polarised, light settings) on 4 vCPUs (Intel Xeon 6975P-C), summing to 52 s.", "r²SCAN single point, 2 runs (14 atoms): 12 s (160 k-points, spin-polarised, light settings) and 15 s (420 k-points) on 16 vCPUs (AMD EPYC).", "r²SCAN relaxation (14 atoms, 192 k-points, 7 steps): 3 s on one H100 GPU.", "r²SCAN single point with band energies, 3 runs (14 atoms, 243 k-points): from 33 s (bands at 280 k-points) to 38 s (bands at 49 k-points) on 4 vCPUs, summing to 1.8 min.", "Together these used 19 vCPU-minutes and 3 s of an H100."]}}